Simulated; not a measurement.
{"formula": "Mg2TiO4", "space_group": "Fd-3m", "property": "point defect", "of": {"defect": "Cl on O's site"}, "method": {"name": "HSE06 supercell at one k-point, with the atoms held where r²SCAN left them after a search in PBEsol, and corrected for its size", "program": "VASP 6.6.1, with our DFT code for the band gap and the permittivities, and pydefect 0.10.1 for the correction"}, "notes": ["Charges from +1 to −1 were calculated, in a supercell of 84 atoms whose images lie 10.3 Å apart. There, at one mean-value k-point, away from Γ, VASP relaxed eleven defect structures with PBEsol, and then, with r²SCAN, the best at each charge that the defect held. A relaxation stops, often at its first step in the second functional, once it is predicted to gain under 4 meV more in the first or 8 meV in the second, and that gain is counted. One that runs out of steps may have up to 50 meV left. The size correction (after Kumagai and Oba) uses a static permittivity of 9.6.", "Only the nearest neighbours are listed, so longer bonds may be left out.", "In such a compound of Ti, HSE06's gap may be too wide as well as too narrow, and the levels' depths err with it.", "The remaining notes are on the crystal's structure and ground state.", "In a wide-gap oxide of Ti, V, Nb, Ta, Mo or W, the gap in r²SCAN is typically 0 to 15% below the measured edge of absorption, by our tests."], "structure": {"origin_choice": 2, "cell": {"a": 8.378}, "sites": [["Mg", "16c", 0, 0, 0], ["Ti", "8b", 0.375, 0.375, 0.375], ["O", "32e", 0.2482, 0.2482, 0.2482]], "relaxed_in": "r²SCAN", "starting_structure": "a calculated one from the Open Quantum Materials Database"}, "values": {"host_band_gap_eV": 6.3, "stable_charges": [1, 0], "further_charges_may_be_stable": true, "transition_levels": [{"charges": "+1/0", "above_valence_band_eV": 4.35, "below_conduction_band_eV": 1.95}]}, "ground_state": {"method": "r²SCAN", "program": "our DFT code", "energy_above_hull_meV_per_atom": 0, "magnetic_order": "none"}, "notes_on_the_results": {"notes": ["VASP then ran HSE06 on three of the defect's structures and on the perfect cell, with the atoms held. Those are the states that were stable in r²SCAN or might become so, and the hybrid hasn't tested any other charge. The valence-band top is the perfect cell's highest level, moved by r²SCAN's step from its k-point to the true top, and the gap of 6.3 eV is HSE06's by our DFT code.", "As the Fermi level rises through the gap, the defect's charge goes from +1 to 0. (+1/0) lies 4.35 eV above the valence-band top and 1.95 eV below the conduction-band bottom. No negative state was found to be stable in the gap (but no starting structure put a second electron into the first one's distortion).", "Counting from the valence-band top, the study from r²SCAN's energies, in the same gap, has (+1/0) at 4.11 eV. That study's energy at a charge of 0 isn't plain r²SCAN's, whose self-interaction tends to spread a carrier. The trapped electron's energy is taken from its orbital, as calculated in the same structure without that carrier.", "At a charge of +1, it has 3 Mg at 2.39 to 2.42 Å, 1 Ti at 2.43 Å and 3 O at 2.88 Å, where O had 1 Ti at 1.84 Å, 3 Mg at 2.08 Å and 3 O at 3.00 Å, and lies 0.3 Å off the site, and one Ti atom has moved 0.9 Å away from the defect's site. At a charge of 0, with one unpaired electron and 91% of the atoms' spin on one Ti, it has 1 Ti at 2.35 Å and 3 Mg at 2.37 Å, where O had 1 Ti at 1.84 Å and 3 Mg at 2.08 Å, and one Ti atom has moved 0.7 Å away from the defect's site.", "With self-interaction taken out, the study in r²SCAN traps an electron 2.19 eV from the conduction-band bottom, at a charge of 0. Methods can differ by half an eV or more on such a carrier, even on one structure.", "At a charge of −1, r²SCAN's own state would be stable. It is left out, since this method can't put a further electron's energy on the same footing as the trapped first one's, so the defect may well turn negative."], "on_the_method": {"known_error": "Twenty donors' levels were 0.13 eV from measured ones on average, but the eight deeper than 0.1 eV were 0.3 off and the worst 1.2."}}, "run_times": {"this_property": ["Our DFT code, r²SCAN single point (14 atoms, 4×4×4 k-mesh): 5 s on 4 vCPUs (AMD EPYC).", "Our DFT code, HSE06 single point with band energies (14 atoms, 4×4×4 k-mesh, bands at 1 k-point): 31 s on 16 vCPUs (AMD EPYC).", "Our DFT code, r²SCAN single point with band energies (14 atoms, 5×5×5 k-mesh, bands at 4 k-points): 9 s on 4 vCPUs (AMD EPYC).", "Our DFT code, r²SCAN DFPT Γ-point phonons, permittivity and Born charges with their ground state (14 atoms, 4×4×4 k-mesh, further k-points of its own for the field's response): 22 s on 16 vCPUs (AMD EPYC).", "pydefect, finite-size charge corrections, 15 runs: 2 to 3 s each on 4 vCPUs (AMD EPYC), summing to 38 s.", "Its runs, timed or not, include those on the perfect crystal, and the semilocal search for the defect's structures."]}}